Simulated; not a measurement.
{"formula": "Y2MnRuSi2", "space_group": "P-4m2", "property": "electric field gradients and quadrupole couplings", "method": {"name": "r²SCAN", "program": "dft", "known_error": "In our tests on 74 crystals, none a known magnet or with a U, 83 quadrupole couplings lay typically 10% from the measured ones, but small ones can be far off, and in four salts with nearly degenerate d orbitals Fe's Mössbauer splittings were mostly 1.6 to 3 times too large."}, "notes": ["The gradients are for atoms at rest. Vzz is the tensor's principal value of largest size. A coupling is the size of eQVzz/h, for the isotope's tabulated quadrupole moment Q (Stone, IAEA, INDC(NDS)-0833, 2021).", "The gradients are those of the magnetic state, whose order, uneven filling of the orbitals or slight distortion can give a site a gradient or an asymmetry that the structure's symmetry forbids. Where it makes a site's atoms differ, the largest is given. An NQR line leaves out the hyperfine field of that order, which would split it.", "The remaining notes are on the crystal's structure and ground state.", "r²SCAN can give a metal moments that are too large, or that the real one lacks, and can choose the wrong order."], "caution": "Some of these results are doubtful; see the notes after them.", "structure": {"cell": {"a": 3.99, "c": 7.138}, "sites": [["Y", "2g", 0, 0.5, 0.3344], ["Mn", "1a", 0, 0, 0], ["Ru", "1b", 0.5, 0.5, 0], ["Si", "2g", 0, 0.5, 0.7944]], "relaxed_in": "r²SCAN", "starting_structure": "a calculated one from the Open Quantum Materials Database"}, "values": {"sites": {"Y": {"Vzz_1e21_V_per_m2": -2.97, "asymmetry": 0.41}, "Mn": {"Vzz_1e21_V_per_m2": 1.65, "asymmetry": 0.0, "Vzz_axis": "along c", "isotope": "55Mn", "quadrupole_coupling_size_MHz": 13.2, "highest_NQR_line_MHz": 3.95}, "Ru": {"Vzz_1e21_V_per_m2": -1.96, "asymmetry": 0.0, "isotope": "101Ru", "quadrupole_coupling_size_MHz": 21.8, "highest_NQR_line_MHz": 6.55}, "Si": {"Vzz_1e21_V_per_m2": 0.23, "asymmetry": 0.46}}}, "ground_state": {"method": "r²SCAN", "program": "dft", "energy_above_hull_meV_per_atom": 7, "magnetic_order": "ferromagnetic"}, "notes_on_the_results": {"notes": ["By Löwdin's projections, Mn's d orbitals hold 5.63 electrons, and dxy + dx²−y² − (dxz + dyz)/2 − dz² is +0.01, with z along the axis of Vzz. These counts move charge from anions to cations, so they compare only between sites with like neighbours, and to about 0.03 electron. A positive imbalance makes Vzz more positive, but uneven p orbitals, which aren't counted, often outweigh it.", "At Y, Ru and Si, a coarser mesh of k-points may change the gradient by up to a quarter, or by 0.04 × 10²¹ V/m² where it is small."]}, "run_times": {"this_property": ["r²SCAN single point with electric field gradients, 2 runs (6 atoms, spin-polarised): 33 s (1,536 k-points) and 52 s (3,468 k-points) on 16 vCPUs (AMD EPYC).", "r²SCAN single point (6 atoms, 810 k-points, spin-polarised): 72 s on 4 vCPUs (AMD EPYC).", "Together these used 27 vCPU-minutes."]}}